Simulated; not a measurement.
{"formula": "Rh2S3", "space_group": "Pbcn", "property": "large polarons", "method": {"name": "r²SCAN, by Fröhlich's model and Feynman's solution of it, from the band masses, the Born charges and the vibrations at Γ", "program": "dft", "known_error": "In our tests on six simple semiconductors and halides, the electrons' coupling lay within 20% of the value that follows from measurements in five (listed by Devreese, arXiv:cond-mat/0004497) and was half of it in CuCl (whose measured phonon we took from memory), and holes, edges of d or f bands and compounds of Pb, Bi or Po weren't tested."}, "notes": ["Masses are in electron masses, at the polar phonons' energy from each band edge, and α is the Fröhlich coupling. The model leaves out short-range forces, which can trap a carrier whatever its α."], "caution": "Some of these results are doubtful; see the notes after them.", "values": {"electron_frohlich_coupling": 0.085, "electron_polaron_binding_meV": 2.5, "electron_polaron_mass_m_e": 1.2, "hole_frohlich_coupling": 0.063, "hole_polaron_binding_meV": 1.8, "hole_polaron_mass_m_e": 0.71, "mean_longitudinal_polar_phonon_meV": 29}, "structure": {"cell": {"a": 8.514, "b": 6.005, "c": 6.163}, "sites": [["Rh", "8d", 0.1064, 0.2487, 0.0327], ["S", "4c", 0, 0.548, 0.25], ["S", "8d", 0.1515, 0.1092, 0.3935]], "relaxed_in": "r²SCAN", "starting_structure": "a measured one from the Crystallography Open Database"}, "ground_state": {"method": "r²SCAN", "program": "dft", "energy_above_hull_meV_per_atom": 0, "magnetic_order": "none"}, "notes_on_the_results": {"notes": ["ε∞ is 20.53 and ε₀ is 21.9, and 1/ε∞ − 1/ε₀, as a mean over directions, is 0.00311. The longitudinal polar modes that screen most lie between 13 and 50 meV. One mean stands for them only roughly.", "Electrons, at Γ: the conductivity mass is 1.2, and α uses ⟨√m⟩² = 1.7. Summed over the polar modes, α is 0.08, and with a mean phonon of 30 meV the length √(ħ/2mω) is 8.8 Å. The polaron is bound by 2.5 meV, and its mass is 1.2. With the band's anisotropy, the coupling adds to the polaron's mass, to first order, as α = 0.11 would in a round band. By direction and band, the masses run from about 0.72 to 8.1 or more, so one mass stands for them only roughly.", "Holes, at Γ: the conductivity mass is 0.70, and α uses ⟨√m⟩² = 0.74. Summed over the polar modes, α is 0.06, and with a mean phonon of 28 meV the length √(ħ/2mω) is 13.5 Å. The polaron is bound by 1.8 meV, and its mass is 0.71. By direction and band, the masses run from about 0.39 to 1.6 or more, so one mass stands for them only roughly.", "Each band within 0.12 eV of an edge is calculated out to 0.4 Å⁻¹ from it, and interpolated smoothly between the calculated directions. The conductivity mass is from the carriers' mean squared speed in those bands, by Boltzmann's weights. Their kT is set to two fifths of the phonons' energy, so that a parabolic band's current would be carried at that energy.", "For the coupling and the range of masses, a band is taken as a parabola in each direction, which understates α and the polaron's mass where it flattens further out. Where it doesn't reach the phonons' energy, the parabola is fitted where it comes nearest to that, and is rough. In the coupling, a split-off band counts by its Boltzmann factor at 300 K, or is left out if it's over 0.04 eV away and flat in some direction. A polaron's mass is the conductivity mass times the factor that Feynman's whole solution gives for the ellipsoid that best fits its band.", "With so narrow a calculated gap, ε∞ and a light band's mass can be far off, and the polarons' values with them.", "The remaining notes are on the crystal's structure and ground state.", "In r²SCAN, a gap as narrow as this crystal's is often half the real one, or less."]}, "run_times": {"this_property": ["r²SCAN DFPT Γ-point phonons, permittivity and Born charges with their ground state (20 atoms, 108 k-points, further k-points of its own for the field's response): 5.4 min on 16 vCPUs (Intel Xeon).", "r²SCAN single point with band energies (20 atoms, 72 k-points, bands at 56 k-points): 15 s on 16 vCPUs (Intel Xeon).", "r²SCAN single point with band energies, 2 runs (20 atoms, 72 k-points, bands at 10 k-points): 28 to 36 s each on 4 vCPUs (Intel Xeon).", "Together these used 95 vCPU-minutes."]}}